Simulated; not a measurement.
{"formula": "CaRh3Sn2", "space_group": "P6mm", "property": "optical response and colour of a metal", "method": {"name": "r²SCAN", "program": "dft", "known_error": "In our tests on 21 metals, its reflectance near 633 nm missed the measured one by 4 percentage points in the median, but by 19 to 28 in copper, TiN and AuAl₂, and in an earlier test by 38 in VN."}, "notes": ["The spectrum is that of independent particles, without local fields or spin–orbit coupling. The free electrons' damping isn't calculated, but taken as 0.1 eV. The transitions between bands are smeared by 0.1 eV, and their lifetimes, which would smooth peaks and dips, are left out.", "A reflectance is a flat surface's at normal incidence, and the colour is that of its mirror reflection in daylight. They and ε are means over polarisations. The film is free-standing and has that mean ε, and the sunlight is AM1.5G. The sphere is far smaller than the wavelength, and a value for a range is a mean over photon energy.", "The lowest plasmon is taken as the first energy at which ε₁ rises through zero with an ε₂ under 2, or under 5 if that zero is sharp. The strongest peak of energy loss can lie far higher. Over 8 eV ε₁ often grazes zero, so the plasmon can be many eV wide, and another zero could have counted. Its energy hasn't been tested against measurement."], "structure": {"cell": {"a": 5.787, "c": 4.121}, "sites": [["Ca", "1a", 0, 0, 0], ["Rh", "3c", 0.5, 0, 0.2036], ["Sn", "2b", "1/3", "2/3", 0.7011]], "relaxed_in": "r²SCAN", "starting_structure": "a calculated one from the Alexandria database"}, "values": {"unscreened_plasma_energy_of_free_electrons_eV": 5.06, "least_unscreened_plasma_energy_over_polarisations_eV": 3.13, "polarisation_of_plasmon_and_onset": "along c", "lowest_plasmon_eV": 11.09, "interband_onset_eV": null, "reflectance_percent": {"450 nm": 48, "550 nm": 52, "633 nm": 65, "650 nm": 66}, "permittivity_at_633_nm": {"ε1": -9.2, "ε2": 14}, "interband_ε2": {"0.5 eV": 25, "0.75 eV": 13, "1 eV": 15, "1.25 eV": 23, "1.5 eV": 20, "2 eV": 12, "3 eV": 6.7, "5 eV": 7.6}, "plasmonic_quality_−ε1/ε2_at_633_nm": 0.67, "colour_CIELAB": {"L*": 79, "a*": 6, "b*": 7, "C*": 9}, "sunlight_absorbed_by_an_opaque_piece_percent": 42, "daylight_through_a_10_nm_film_percent": 40, "width_of_hyperbolic_range_eV": 0.0, "absorption_of_a_small_sphere_in_water_um2_per_um3": {"400 to 700 nm": 24, "700 to 1350 nm": 4.5}, "mean_interband_ε2_from_800_to_2500_nm": 18}, "ground_state": {"method": "r²SCAN", "program": "dft", "energy_above_hull_meV_per_atom": 0, "magnetic_order": "none"}, "notes_on_the_results": {"notes": ["The free electrons' plasma energy is 5.06 eV (3.1 across c and 7.6 along c). The plasmon is given for light polarised along c, where the crystal conducts best. That polarisation's ε₁ first rises through zero at 4.10 eV, but with an ε₂ of 4.9 that is too damped to count as a plasmon. With such a loss a zero counts only if its width is under a fifth of its energy, and this one's width is 1.22 eV. The lowest zero that is sharp, or has little loss, is the plasmon at 11.09 eV.", "Up to 8 eV, the mean ε₂ of the transitions between bands has local peaks of 23 at 1.3 eV and 8.0 at 4.6 eV. For light polarised along c, the ε₂ of the transitions between bands is already over 1 at 0.3 eV, the lowest energy that is looked at, so no onset is given. A clear window, in which it stays under 1 just above the plasmon, is looked for only where the plasmon lies under 5 eV.", "At 633 nm, by axis, ε is −5.3 + 16i across c and −17 + 9.0i along c. Depending on the polarisation, it reflects 58% across c and 81% along c, a contrast of 23 points.", "Between 0.5 and 5 eV, a small sphere of it in water absorbs with its most prominent peak at 3.83 eV, where its cross-section for each volume is 46 μm² per μm³ and ε is −2.4 + 5.2i for the polarisation that absorbs most. The sphere's plasmon needs ε₁ near −3.5 and a small ε₂.", "From 4.57 eV to 6.31 eV, ε₁ is negative for one polarisation and positive for another, and that is the widest of several such stretches. But to count as hyperbolic it has to be larger in size than ε₂ in both, and no such range is 0.05 eV wide. Within that stretch it comes nearest at 5.14 eV, where ε is 2.2 + 8.1i across c and −1.9 + 6.8i along c."]}, "run_times": {"this_property": ["r²SCAN single point with independent-particle optics (6 atoms, 704 k-points, 101 bands, k·p interpolation between the k-points): 79 s on 4 vCPUs (AMD EPYC)."]}}